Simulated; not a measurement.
{"formula": "LaIr2Sn2", "space_group": "P4/nmm", "property": "Mössbauer parameters", "of": {"nucleus": "193Ir"}, "method": {"name": "r²SCAN", "program": "dft", "known_error": "These runs use's own PAW data, which differ from the ground state's."}, "notes": ["Spin–orbit coupling is left out, which can move the gradients at and beside Ir and Sn. In our tests it moved some heavy elements' by next to nothing, and Bi's in Bi₂Se₃ by over half.", "The line was fitted to shifts from −2.26 to +0.26 mm/s, so one outside that range may be further off."], "structure": {"origin_choice": 2, "cell": {"a": 4.484, "c": 10.897}, "sites": [["La", "2c", 0.25, 0.25, 0.2493], ["Ir", "2a", 0.75, 0.25, 0], ["Ir", "2c", 0.25, 0.25, 0.6327], ["Sn", "2b", 0.75, 0.25, 0.5], ["Sn", "2c", 0.25, 0.25, 0.8707]], "relaxed_in": "r²SCAN", "starting_structure": "a calculated one, made by putting other elements into a structure from the Materials Project or the Crystallography Open Database and relaxing it with the learned potential PET-OMat"}, "values": {"sites": {"Ir1": {"isomer_shift_mm_per_s": -0.77, "quadrupole_splitting_mm_per_s": 0.22, "Vzz_1e21_V_per_m2": 1.43, "asymmetry": 0, "Vzz_axis": "along c"}, "Ir2": {"isomer_shift_mm_per_s": 0.31, "quadrupole_splitting_mm_per_s": -0.68, "Vzz_1e21_V_per_m2": -4.4, "asymmetry": 0, "Vzz_axis": "along c (towards a neighbouring Sn)"}}, "mean_isomer_shift_mm_per_s": -0.23}, "ground_state": {"method": "r²SCAN", "program": "dft", "energy_above_hull_meV_per_atom": 0, "magnetic_order": "none"}, "notes_on_the_results": {"notes": ["The parameters are for atoms at rest. Velocities are for the γ ray of 73 keV. The splitting has the sign of eQVzz, for the ground level's tabulated quadrupole moment Q of +751 mb (Stone, IAEA, INDC(NDS)-0833, 2021). A site's number counts its element's sites in the structure's order.", "By Löwdin's projections in the DFT code, Ir1's d orbitals hold 8.18 electrons, and dxy + dx²−y² − (dxz + dyz)/2 − dz² is −0.18, with z along the axis of Vzz; Ir2's d orbitals hold 8.25 electrons, and dxy + dx²−y² − (dxz + dyz)/2 − dz² is −0.04, with z along the axis of Vzz. These counts move charge from anions to cations, so they compare only between sites with like neighbours, and to about 0.03 electron. A positive imbalance makes Vzz more positive, but uneven p orbitals, which aren't counted, often outweigh it.", "The isomer shift is against Ir metal, from the density at the nucleus by a straight line that is fitted to the measured shifts of 7 sites. So few sites make the known error itself unsure, and five of them are complex ions, which we calculated in salts of our own choice."]}, "run_times": {"this_property": ["r²SCAN single point with electric field gradients (10 atoms, 1,800 k-points): 2.4 min on 4 vCPUs (Intel Xeon).", "r²SCAN single point with electric field gradients on a coarser k-mesh as a check (10 atoms, 784 k-points): 35 s on 4 vCPUs (Intel Xeon).", "r²SCAN single point (10 atoms, 384 k-points): 28 s on 4 vCPUs (AMD EPYC).", "Together these used 14 vCPU-minutes."]}}